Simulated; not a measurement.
{"formula": "YFe6Si6", "space_group": "P6/mmm", "property": "orbital make-up of the electronic states", "method": {"name": "r²SCAN, with Löwdin's projections of the states", "program": "our DFT code", "known_error": "In our tests on 61 crystals, our DFT code and VASP agreed within 0.05 eV on a centre and 1 point on a share nine times in ten, but another choice of orbitals often changes a share by 10 to 60% of itself, and typically moves a centre by 0.1 eV, or by 0.3 for an early metal's d and 0.7 for a metal's p."}, "notes": ["Our DFT code projects the states on free atoms' orbitals, made orthogonal by Löwdin's method, and our own script averages over energy, so counts and shares are approximate.", "A shell's centre is the mean energy of the middle 80% of its filled states, over all its element's atoms, and its marks are the means around their 10% and 90% points. Its count includes its share of the bonds, so a formally empty shell has one too.", "Energies are from the Fermi level, and states are counted down to −12 eV, or −17 for Y 4d and Si 3p. A shell may have gaps between its marks, so its centre is a mean and needn't be a level. Weight in a distant band can pull a mark far out, and the centre too.", "Densities of states are of both spins, and are converged to about 5%, except beside narrow peaks and in dips. Those at the Fermi level are averaged over about 0.1 eV, so beside a steep edge they take in its tail.", "The rest of the states lies in shells that aren't named, such as most elements' outer s, or in no orbital, as between the atoms. Most metals' empty p shells aren't projected on, so their neighbours' counts and shares take in part of that weight.", "The d shell of Y is wide enough to take in part of the neighbours' states, so its weight in the filled states and at the Fermi level can be too high.", "The remaining notes are on the crystal's structure and ground state.", "r²SCAN puts the magnetic metals Cr, Fe and Co too low in energy beside many of their compounds, so one that has been made can seem unstable, most of all where that element is among its competing phases.", "r²SCAN can give a metal moments that are too large, or that the real one lacks, and can choose the wrong order."], "caution": "The crystal's structure or ground state is in some doubt; see the notes after the results.", "values": {"filled_shells": {"Y 4d": {"electrons_per_atom": 2.7, "centre_eV": -3.64, "lower_mark_eV": -8.8, "upper_mark_eV": -0.7}, "Fe 3d": {"electrons_per_atom": 6.9, "centre_eV": -2.92, "lower_mark_eV": -5.2, "upper_mark_eV": -1.1}, "Si 3p": {"electrons_per_atom": 2.9, "centre_eV": -4.3, "lower_mark_eV": -8.5, "upper_mark_eV": -1.4}}, "states_at_the_fermi_level_per_eV_per_atom": 0.34, "mean_states_per_eV_per_atom_in_ranges_from_the_fermi_level": {"−1.5 to 0 eV": 0.47, "−0.3 to 0 eV": 0.48, "0 to 0.3 eV": 0.36, "0 to 1.5 eV": 0.68}, "shares_at_the_fermi_level_percent": {"Fe 3d": 64, "Si 3p": 16, "Y 4d": 11, "the rest": 9}, "states_at_the_fermi_level_per_eV_per_atom_of_its_element": {"Y 4d": 0.51, "Fe 3d": 0.47, "Si 3p": 0.12}}, "structure": {"cell": {"a": 4.964, "c": 7.907}, "sites": [["Y", "1a", 0, 0, 0], ["Fe", "6i", 0.5, 0, 0.2517], ["Si", "2c", "1/3", "2/3", 0], ["Si", "2d", "1/3", "2/3", 0.5], ["Si", "2e", 0, 0, 0.3516]], "relaxed_in": "r²SCAN", "starting_structure": "a guess, made by putting other elements into a known structure and scaling its cell"}, "ground_state": {"method": "r²SCAN", "program": "our DFT code", "energy_above_hull_meV_per_atom": 41, "magnetic_order": "antiferromagnetic"}, "notes_on_the_results": {"notes": ["Within 1.5 eV of the Fermi level the density of states, per eV and atom and averaged over about 0.1 eV, is highest (1.40) at +1.05 eV. It stays above half of that from +0.68 to +1.18 eV. Within 1.5 eV of the Fermi level it is lowest (0.25) at −0.60 eV.", "The remaining notes are on the crystal's structure and ground state.", "Another structure of this formula, one built by analogy with a form of YFe₆Ge₆, in space group Cmcm, lies 8 meV per atom below the crystal."]}, "run_times": {"this_property": ["Our DFT code, r²SCAN single point with density of states (13 atoms, 320 k-points, 2,025-point k-mesh for the density of states, spin-polarised): 51 s on 16 vCPUs (AMD EPYC)."]}}